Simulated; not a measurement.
{"formula": "ZnNi9O10", "space_group": "P-1", "property": "effective masses", "method": {"name": "r²SCAN+U without spin–orbit coupling or phonons, as the bare bands' conductivity masses, averaged over each edge's carriers at 300 K", "program": "The DFT code and BoltzTraP2 26.3.1", "known_error": "We have no test on magnets, whose masses depend strongly on the functional and the U."}, "notes": ["A carrier's mass is the harmonic mean over directions.", "The distance to the next band is the least at one k-point, among the states within 0.1 eV of the edge.", "The moments are held in their order, which a real crystal may have lost at 300 K. Another order, even of nearly the same energy, can halve or double a heavy mass.", "Values are capped at 50 mₑ. A heavier mass is only rough, and the interpolation's noise can make it far too light.", "The calculated cell is nearly 20 copies of a smaller one. That folds the bands, so the next band can be the same one, brought from another wavevector.", "These masses can depend strongly on the U, and with the same U two codes differed by a quarter in one of our tests. Real carriers in such a crystal may hop as small polarons, which are left out.", "The remaining notes are on the crystal's structure and ground state.", "In our tests on oxides of divalent Mn or Ni, the gap in r²SCAN with a U was mostly too narrow, by up to 1.8 eV.", "r²SCAN+U can choose the wrong magnetic order, or give one to a crystal that really has none."], "values": {"electron_mass_mₑ": 0.34, "electron_masses_by_direction_mₑ": {"at 7° from [10−1]": 0.35, "across that direction": 0.34}, "electron_density_of_states_mass_mₑ": 0.33, "effective_density_of_conduction_states_at_300_K_per_cm3": 4.8e+18, "distance_to_the_next_conduction_band_of_its_spin_eV": 0.41, "hole_mass_mₑ": 2.7, "hole_masses_by_direction_mₑ": {"along b": 0.9, "at 5° from the normal to the ab plane": "over 50", "at 7° from the normal to the bc plane": "over 50"}, "hole_density_of_states_mass_mₑ": 7.4, "effective_density_of_valence_states_at_300_K_per_cm3": 5.1e+20, "distance_to_the_next_valence_band_of_its_spin_eV": 0.08}, "structure": {"cell": {"a": 5.135, "b": 5.924, "c": 6.625, "alpha": 77.18, "beta": 75.09, "gamma": 73.28}, "sites": [["Zn", "1a", 0, 0, 0], ["Ni", "1c", 0, 0.5, 0], ["Ni", "2i", 0.2005, 0.3002, 0.5996], ["Ni", "2i", 0.2005, 0.7995, 0.6001], ["Ni", "2i", 0.3989, 0.6, 0.2005], ["Ni", "2i", 0.3997, 0.1002, 0.2005], ["O", "1f", 0.5, 0, 0.5], ["O", "1h", 0.5, 0.5, 0.5], ["O", "2i", 0.0997, 0.4003, 0.2999], ["O", "2i", 0.1004, 0.8993, 0.3023], ["O", "2i", 0.3017, 0.6982, 0.8987], ["O", "2i", 0.3025, 0.2012, 0.8994]], "relaxed_in": "r²SCAN+U (U = 2.4 eV on Ni)", "starting_structure": "a calculated one from the Materials Project"}, "ground_state": {"method": "r²SCAN+U", "program": "dft", "energy_above_hull_meV_per_atom": 13, "magnetic_order": "antiferromagnetic"}, "notes_on_the_results": {"notes": ["Holes: 0.90 mₑ along b, 98 at 5° from the normal to the ab plane and 220 at 7° from the normal to the bc plane, with a harmonic mean of 2.66. Their density-of-states mass, with all bands and valleys, is 7.44 mₑ. At the edge's own wavevector, the next band of its spin lies 0.21 eV lower. Among the states within 0.1 eV of the edge, that vertical distance falls to about 0.08 eV."]}, "run_times": {"this_property": ["r²SCAN+U single point with band energies, 10 runs (40 atoms, 120 k-points, spin-polarised): from 49 s (bands at 1 k-point) to 2.4 min (bands at 151 k-points) on 16 vCPUs (AMD EPYC), summing to 20 min.", "BoltzTraP2, band interpolation and Boltzmann transport (40 atoms, 18 bands, 611 irreducible k-points): 13 s on 4 vCPUs (AMD EPYC).", "Together these used 5.2 vCPU-hours."]}}